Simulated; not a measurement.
{"formula": "BiCuF6", "space_group": "R-3", "property": "phonon spectrum", "method": {"name": "harmonic phonons by finite displacements in r²SCAN", "program": "Our DFT code for the forces and phonopy 4.13 for the interpolation, with our own scripts for the force constants and sums", "known_error": "In our tests of r²SCAN, 11 of 136 crystals with a measured structure had an imaginary mode, and in 7 crystals whose lowest mode was at 20i to 73i cm⁻¹, VASP's lay within 9 cm⁻¹ of it."}, "notes": ["Its magnetic state has less symmetry than its space group, as has any distortion that comes with it, which can split modes, and where it makes two kinds of one named point, the softer is listed.", "The zone's boundary is listed only where a wave doubles the cell.", "A negative frequency is an imaginary one.", "Wavevectors q are in the reciprocal axes of the conventional cell.", "The vibrations are calculated without spin–orbit coupling, which can shift them with such heavy atoms.", "The remaining notes are on the crystal's structure and ground state.", "r²SCAN can choose the wrong magnetic order, or give one to a crystal that really has none."], "caution": "Some of these results are doubtful; see the notes after them.", "values": {"has_imaginary_modes": null, "highest_frequency_cm-1": 534, "optical_frequencies_at_gamma_cm-1": [119, 119, 122, 124, 124, 176, 176, 196, 223, 250, 265, 272, 274, 286, 287, 421, 423, 424, 424, 433, 488], "frequencies_at_zone_boundary_cm-1": {"q = (1/2, 0, 1/2)": [-3, 38, 57, 106, 113, 113, 131, 137, 181, 195, 203, 226, 240, 254, 274, 288, 312, 329, 360, 364, 473, 483, 485, 528], "q = (0, 1/2, 1)": [17, 34, 38, 104, 105, 111, 122, 125, 170, 184, 192, 218, 227, 256, 280, 282, 298, 318, 423, 430, 431, 434, 437, 501], "q = (0, 0, 3/2)": [40, 45, 46, 108, 109, 122, 123, 138, 168, 197, 197, 228, 255, 257, 265, 304, 312, 313, 360, 361, 475, 483, 483, 534]}, "dispersion_cm-1": {"(ζ, 0, 0)": {"ζ = 0": [0, 0, 0, 119, 119, 121, 124, 124, 176, 176, 196, 223, 250, 265, 272, 274, 286, 287, 421, 423, 424, 424, 433, 488], "ζ = 3/8*": [28, 43, 57, 83, 105, 125, 130, 132, 178, 184, 207, 228, 234, 258, 269, 287, 307, 315, 362, 382, 445, 469, 482, 513], "ζ = 3/4*": [34, 48, 68, 105, 113, 119, 123, 136, 179, 186, 198, 228, 242, 261, 262, 296, 307, 326, 360, 408, 442, 485, 493, 519], "ζ = 9/8*": [37, 41, 54, 99, 110, 117, 123, 126, 178, 190, 192, 227, 253, 257, 264, 294, 304, 309, 359, 382, 450, 466, 483, 518], "ζ = 3/2": [19, 32, 39, 104, 106, 114, 121, 125, 171, 183, 192, 218, 227, 255, 281, 282, 297, 318, 422, 428, 431, 433, 437, 500]}, "(ζ, ζ, 0)": {"ζ = 0": [0, 0, 0, 119, 119, 121, 124, 124, 176, 176, 196, 223, 250, 265, 272, 274, 286, 287, 421, 423, 424, 424, 433, 488], "ζ = 1/6*": [37, 53, 60, 89, 106, 125, 131, 140, 179, 181, 205, 227, 237, 264, 268, 282, 307, 313, 373, 405, 438, 470, 477, 514], "ζ = 1/4*": [27, 57, 66, 92, 111, 125, 129, 134, 182, 187, 205, 224, 235, 259, 264, 289, 317, 324, 363, 405, 444, 484, 493, 517], "ζ = 1/3*": [34, 51, 63, 98, 112, 121, 124, 125, 180, 192, 200, 219, 233, 257, 262, 289, 316, 327, 373, 403, 442, 476, 493, 510], "ζ = 1/2": [18, 34, 38, 104, 105, 113, 120, 125, 170, 183, 192, 218, 228, 255, 281, 282, 297, 318, 422, 426, 432, 434, 439, 501]}, "(0, 0, ζ)": {"ζ = 0": [0, 0, 0, 119, 119, 121, 124, 124, 176, 176, 196, 223, 250, 265, 272, 274, 286, 287, 421, 423, 424, 424, 433, 488], "ζ = 3/8*": [25, 25, 37, 114, 115, 115, 125, 126, 179, 180, 194, 225, 250, 269, 270, 274, 290, 292, 399, 400, 435, 446, 447, 497], "ζ = 3/4*": [42, 43, 56, 107, 108, 114, 125, 126, 187, 187, 188, 227, 254, 263, 264, 290, 299, 300, 379, 380, 448, 466, 467, 515], "ζ = 9/8*": [47, 47, 48, 106, 107, 124, 124, 128, 176, 194, 194, 228, 257, 259, 262, 300, 308, 309, 365, 366, 466, 479, 479, 529], "ζ = 3/2": [40, 45, 46, 108, 109, 122, 123, 138, 168, 197, 197, 228, 255, 257, 265, 304, 312, 313, 360, 361, 475, 483, 483, 534]}}, "density_of_states": {"bin_width_cm-1": 40, "percent_of_modes": [5, 7, 12, 9, 11, 9, 10, 10, 3, 6, 4, 7, 7, 0], "percent_imaginary": 0.7}, "mean_frequency_cm-1": null, "zero_point_energy_meV_per_atom": null, "vibrational_entropy_J_per_K_mol_atoms": null, "isochoric_heat_capacity_J_per_K_mol_atoms": null}, "structure": {"cell": {"a": 5.244, "c": 14.45}, "sites": [["Bi", "3a", 0, 0, 0], ["Cu", "3b", 0, 0, 0.5], ["F", "18f", 0.0365, 0.3773, 0.2432]], "relaxed_in": "r²SCAN", "starting_structure": "a calculated one, made by putting other elements into a structure from the Materials Project or the Crystallography Open Database and relaxing it with the learned potential PET-OMat"}, "ground_state": {"method": "r²SCAN", "program": "our DFT code", "energy_above_hull_meV_per_atom": 31, "magnetic_order": "antiferromagnetic"}, "notes_on_the_results": {"notes": ["The force constants are from frozen waves at 8 distinct wavevectors, on a superlattice that is at least 10 Å across. One more wave was calculated, where the interpolation was imaginary. 4 further waves were calculated apart, and the interpolation doesn't use them.", "No Born charges could be had, so the LO–TO splitting is left out near Γ, and the top of each band of modes may be too low. So may the highest frequency, and any gap between the bands may be too wide or not be real.", "It isn't settled whether any mode is imaginary. The lowest calculated mode is 3i cm⁻¹ at q = (1/2, 0, 1/2). That mode's stiffness is within the calculation's noise of zero. It has 53% of its kinetic energy on F and 47% on Bi, and moves the atoms mostly perpendicular to c. F moves furthest.", "The sums over the modes don't count as values, since they need every mode to be real, which is in doubt. With every imaginary mode, which is 0.7% of all, taken as a real one of the same size, the sums over the zone give a mean frequency of 243 cm⁻¹, a zero-point energy of 45.2 meV per atom, and at 298 K an entropy of 28.8 and a heat capacity of 21.7 J/(K·mol of atoms). The lowest gap in the spectrum runs from 74 to 81 cm⁻¹.", "The forces are those of its calculated antiferromagnetic order at 0 K.", "The dispersion's lines are in the reciprocal axes of the conventional cell, and run from Γ up to the wave that doubles the primitive cell. A point with * is interpolated, which is least sure for the lowest branches, and can make a real mode imaginary. The moments make some equivalent directions unlike. Each line is only one of those, and its indices don't say which. Here the interpolation may well make the lowest modes too soft. Without the LO–TO splitting, its longitudinal modes may be too low at ζ = 0, and any interpolated point is less sure.", "The remaining notes are on the crystal's structure and ground state.", "In its magnetic order, a distortion strains the crystal by up to 0.3%, which is averaged out in the structure that is given.", "Without a U, the gap in r²SCAN of a compound with moments on an open d shell can be several times too narrow."]}, "run_times": {"this_property": ["Our DFT code, r²SCAN single point, 200 runs (spin-polarised): from 18 s (16 atoms, 240 k-points) to 4.0 min (64 atoms, 64 k-points) on 16 vCPUs (AMD EPYC), summing to 5.4 h.", "Our DFT code, PBEsol+U single point, 3 runs (16 atoms, spin-polarised): from 10 s (24 k-points, light settings) to 18 s (48 k-points) on 4 vCPUs (AMD EPYC), summing to 39 s.", "Our DFT code, PBEsol+U single point (16 atoms, 420 k-points, spin-polarised): 29 s on 16 vCPUs (AMD EPYC).", "Our DFT code, PBEsol+U relaxation, 3 runs (16 atoms, spin-polarised): from 26 s (168 k-points, 4 steps) to 60 s (90 k-points, 21 steps) on 16 vCPUs (AMD EPYC), summing to 2.2 min.", "Our DFT code, PBEsol+U search for the lowest filling of the orbitals (16 atoms, 12 k-points, spin-polarised, light settings): 68 s on 4 vCPUs (AMD EPYC).", "Our DFT code, PBEsol+U single point with band energies (16 atoms, 420 k-points, bands at 430 k-points, spin-polarised): 62 s on 16 vCPUs (AMD EPYC).", "phonopy, phonon spectrum and thermal properties from given force constants (8 atoms): 2 s on 4 vCPUs (AMD EPYC).", "phonopy, phonon density of states from given force constants (8 atoms): 2 s on 4 vCPUs (AMD EPYC).", "phonopy, phonon dispersion from given force constants (8 atoms): 1 s on 4 vCPUs (AMD EPYC).", "Together these used 88 vCPU-hours."]}}